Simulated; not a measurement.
{"property": "XPS core-level shifts at a defect", "host": "α-quartz SiO₂", "formula": "SiO2", "space_group": "P3_221", "defect": "As on a site of Si next to a vacancy of O", "symbol": "As_Si–v_O(-1)", "charge": -1, "series": ["Core-level shifts of As in α-quartz SiO₂", "Core-level shifts of the host's atoms around a guest on a site of Si next to a vacancy of O in α-quartz SiO₂"], "method": "Every value is calculated by DFT, and not measured, in the plane-wave PAW program VASP 6.6.1. The cell has 144 sites, on a lattice from r²SCAN in our DFT code, with one mean-value k-point, a cutoff of 410 eV and the PAW files As_GW, O and Si_GW. The start is the lowest state of this charge in an earlier search of many sites, shapes and spins, in r²SCAN and HSE06. Its relaxation is in the meta-GGA r²SCAN, as a closed shell. That state's bonds, charges and core levels are used to choose at most three atoms, within 5.5 Å of the defect. On that structure, r²SCAN, the screened hybrid HSE06 and the GGA PBEsol give each one's binding energy as the difference of two total energies (ΔSCF), without and with a whole core hole. Its electron leaves the cell, the valence electrons relax, and the atoms and the other core electrons are held. The hole has no spin, and there is no spin–orbit coupling. Such an energy holds a constant of the PAW file, so only its shift is given, from a reference in the same supercell. Our own code aligns each cell with the perfect one by its far atoms' core levels, and takes out the potential of a charged defect's images, as Kumagai and Oba's point charges (Phys. Rev. B 89, 195205) in the crystal's calculated static permittivity. Bader charges are from critic2, with the smooth valence density summed in the whole density's basins, so they can differ from all-electron ones. The warm-ups start from neutral atoms' density, which in a charged cell draws a harmless warning from VASP's mixer (BRMIX).", "definitions": "A positive shift is to a higher binding energy. It's that between two peaks of one sample, with one Fermi level, in the limit of few defects. A defect that moves the Fermi level also moves all the peaks together, which isn't counted. A charged defect's own potential is counted, with no screening by free carriers or by a nearby defect of the other sign. The initial-state part is from the Kohn–Sham core level in the ground state, and the screening part is the rest, which is negative where the electrons screen the hole better than at the reference. The final state is the one that an SCF with a closed shell reached, and there are no satellites, widths or intensities. Few atoms lie beside a dilute defect, so a shift doesn't show that its peak could be seen. A small v is a vacancy.", "lab_check": "This method missed its lab check, whose mark was a mean miss of 25%. On 36 shifts of a host's atom with one or two known bonds changed, r²SCAN's mean miss was 0.63 eV, or 56% of the measured shifts' mean size (59% in HSE06 and 52% in PBEsol). Of the 34 that were measured at 0.3 eV or more, it gave 33 the right sign and 1 almost no shift, but it gave the smaller shift of Si–H in silicon the wrong sign. All are lines of O, C, Si, Ge or As, so no metal's line was checked, and none was measured at a lone defect in a bulk crystal. They are of the same bond at a surface, at an interface or in a film, where its strain, screening and charge differ. Our shift was too large in 13 of the 14 where our defect was charged (mostly O–H), and too small in 15 of the 22 where it was neutral. On 6 shifts between two forms of a guest, mostly in heavily doped or implanted samples, r²SCAN's mean miss was 2.55 eV (89%), with every sign right. Most of that miss is from two shifts in SiO₂ between forms of opposite charge, which it made about 2.5 times too large.", "known_error": "In our tests in r²SCAN, a cell about twice as large moved 35 shifts at 16 charged defects by a mean 0.02 eV (1.5% of their mean size) and at most 0.08, and 12 shifts at 6 neutral ones by a mean 0.04 eV (6%) and at most 0.15, at a deep defect in silicon. A cutoff of 600 eV with harder PAW files for the light elements moved 20 shifts by a mean 0.01 eV (0.7%). Like atoms' core levels in the perfect cells differ by up to 0.04 eV, and mostly by under 0.01, so a shift of under 0.1 eV means little. Searching 61 defects again, with three times the random moves, found a lower state at 7 of their 183 stable charges (4%).", "notes": ["This PAW file for As freezes the shallow 3d shell that holds the hole, which can put its shifts off, above all beside O or F. ", "In our tests on a few gas molecules, the frozen core of this PAW file for Si made Si 2p shifts about 10% larger than all-electron ΔSCF's in PySCF with bonds to F or Cl, and about 20% with bonds to O."], "lines": [{"line": "As 3d", "atom": "As1", "which": "the defect's own As", "neighbours_in_r²SCAN": "3 O at 1.82 to 2.06 Å and 1 Si at 2.60 Å", "Bader_charge_in_r²SCAN_e": 1.47, "against": "the line of As_Si(+1) in the same crystal", "shift_eV": {"r²SCAN": -5.2, "HSE06": -5.16, "PBEsol": -4.87}, "agreement_between_methods": "The three methods agree on the sign. They span 0.33 eV, or 7% of their mean size.", "parts_in_r²SCAN_eV": {"initial_state": -5.22, "screening": 0.02}, "alignment_and_images_included_in_r²SCAN_eV": -1.48, "reference_sites_in_r²SCAN": [{"neighbours": "4 O at 1.68 Å", "Bader_charge_e": 2.83}]}, {"line": "O 1s", "atom": "O4", "which": "the O whose bonds the defect changes most, or one of several such, which is on or near a site of its own, 1.8 Å from the nearest part of the defect", "neighbours_in_r²SCAN": "1 Si at 1.61 Å and 1 As at 1.83 Å", "Bader_charge_in_r²SCAN_e": -1.42, "against": "the line of O in the perfect crystal", "shift_eV": {"r²SCAN": -1.99, "HSE06": -1.99, "PBEsol": -1.92}, "agreement_between_methods": "The three methods agree on the sign. They span 0.07 eV, or 4% of their mean size.", "parts_in_r²SCAN_eV": {"initial_state": -1.23, "screening": -0.76}, "alignment_and_images_included_in_r²SCAN_eV": -0.72, "reference_sites_in_r²SCAN": [{"neighbours": "2 Si at 1.61 to 1.62 Å", "Bader_charge_e": -1.62}]}, {"line": "Si 2p", "atom": "Si2", "which": "the Si whose bonds the defect changes most, or one of several such, which is on or near a site of its own, 1.6 Å from the nearest part of the defect", "neighbours_in_r²SCAN": "3 O at 1.65 to 1.68 Å and 1 As at 2.60 Å", "Bader_charge_in_r²SCAN_e": 2.18, "against": "the line of Si in the perfect crystal", "shift_eV": {"r²SCAN": -2.74, "HSE06": -2.72, "PBEsol": -2.57}, "agreement_between_methods": "The three methods agree on the sign. They span 0.17 eV, or 6% of their mean size.", "parts_in_r²SCAN_eV": {"initial_state": -1.85, "screening": -0.89}, "alignment_and_images_included_in_r²SCAN_eV": -0.72, "reference_sites_in_r²SCAN": [{"neighbours": "4 O at 1.61 to 1.62 Å", "Bader_charge_e": 3.23}]}], "structure_in_r²SCAN": {"shape": "One As lies 0.58 Å from a 4-fold site of Si, with 3 O at 1.82 to 2.06 Å and 1 Si at 2.60 Å. A 2-fold site of O is empty, 1.16 Å from the As.", "largest_force_eV_per_Å": 0.03, "triplet_above_the_closed_shell_at_this_structure_and_k_point_eV": 2.58, "nearest_and_most_shifted_atoms": {"columns": "atom, x, y and z (Å from the defect's middle), Bader charge (e), and initial-state shift (eV; As 3d, O 1s and Si 2p) from its own site in the perfect crystal, or for one of the defect's own atoms from its reference", "rows": ["As1 0.327 -0.424 0.226 +1.47 -5.22", "Si2 -1.362 0.813 -1.317 +2.18 -1.85", "O3 -0.751 -1.220 1.464 -1.42 -1.15", "O4 0.239 -1.831 -0.933 -1.42 -1.23", "O5 1.959 -1.448 0.946 -1.49 -2.88", "O6 -0.309 1.570 -2.389 -1.62 -1.08", "O7 -2.276 2.073 -0.727 -1.63 -1.04", "O8 -2.424 -0.018 -2.269 -1.62 -1.15", "Si9 1.154 -3.081 -1.386 +3.22 -0.88", "Si10 -2.198 -1.129 2.142 +3.22 -0.87", "O11 -0.743 3.462 0.944 -1.62 -0.62", "O12 2.747 -0.095 -2.017 -1.62 -0.67", "O13 -0.310 1.710 2.881 -1.62 -0.57", "Si14 2.815 -1.445 2.252 +3.20 -1.76", "O15 -3.306 -0.684 1.049 -1.62 -0.76", "Si16 -2.246 3.223 0.390 +3.23 -0.74", "O17 2.476 -2.725 3.202 -1.62 -1.09"]}, "references": {"As_Si(+1)": "One As lies on a 4-fold site of Si, with 4 O at 1.68 Å."}, "primitive_cell_Å": ["4.9192 0.0000 0.0000", "-2.4596 4.2602 0.0000", "0.0000 0.0000 5.4160"], "supercell_matrix": [[-2, 1, 0], [-2, -3, 0], [2, 1, 2]], "nearest_image_Å": 13}, "run_times": ["r²SCAN relaxation in VASP, with core levels and a triplet's single point (143 atoms): 741 s on 16 vCPUs (AMD EPYC).", "r²SCAN relaxation of the perfect cell in VASP, with core levels and Bader charges (144 atoms): 271 s on 16 vCPUs (Intel Xeon).", "r²SCAN relaxation in VASP, with core levels, a triplet's single point and Bader charges (144 atoms): 1,133 s on 16 vCPUs (AMD EPYC).", "r²SCAN single point in VASP, and its Bader charges in critic2, 3 runs (143 to 144 atoms): 191 to 241 s each on 16 vCPUs (AMD EPYC, Intel Xeon).", "r²SCAN single points without a core hole and with each, in VASP, from a semilocal warm-up, 4 runs (143 to 144 atoms): 248 to 465 s each on 16 vCPUs (AMD EPYC, Intel Xeon).", "HSE06 single point without a core hole, in VASP, from a semilocal warm-up, 3 runs (143 to 144 atoms): 596 to 672 s each on 16 vCPUs (AMD EPYC).", "HSE06 single point with a core hole, in VASP, from a semilocal warm-up, 6 runs (143 to 144 atoms): 660 to 1,044 s each on 16 vCPUs (AMD EPYC, Intel Xeon).", "PBEsol single points without a core hole and with each, in VASP, from a semilocal warm-up, 4 runs (143 to 144 atoms): 152 to 293 s each on 16 vCPUs (AMD EPYC).", "PBEsol single point without a core hole, in VASP, from a semilocal warm-up (144 atoms): 74 s on 16 vCPUs (Intel Xeon)."]}